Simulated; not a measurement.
{"formula": "YTe3", "space_group": "Cmcm", "property": "relaxed structure and ground state", "method": {"name": "PBEsol", "program": "dft", "in_general": "The crystal is relaxed with density functional theory in a plane-wave PAW code, using PBEsol, a GGA functional, with spin. DFT starts from a learned potential's guess (PET-MAD or PET-OMat) where that lies near the starting structure, and from the starting structure too where the guess goes far. A few collinear magnetic orders are tried wherever a moment survives, and the relaxation keeps the starting symmetry unless such an order lowers it. All this is at 0 K, for perfectly ordered crystals, without zero-point energy, spin–orbit coupling, a Hubbard U or long-range dispersion forces."}, "structure": {"cell": {"a": 4.22, "b": 25.425, "c": 4.344}, "sites": [["Y", "4c", 0, 0.1696, 0.25], ["Te", "4c", 0, 0.294, 0.25], ["Te", "4c", 0, 0.5726, 0.25], ["Te", "4c", 0, 0.9266, 0.25]], "relaxed_in": "PBEsol", "starting_structure": "a calculated one from the Materials Project", "before_relaxation": {"space_group": "Cmcm", "cell": {"a": 4.337, "b": 26.363, "c": 4.338}, "sites": [["Y", "4c", 0, 0.1716, 0.25], ["Te", "4c", 0, 0.2932, 0.25], ["Te", "4c", 0, 0.5756, 0.25], ["Te", "4c", 0, 0.9244, 0.25]]}}, "values": {"volume_Å3_per_atom": 29.13, "density_g_per_cm3": 6.72, "formation_energy_eV_per_atom": -0.963, "band_gap_eV": 0.0, "magnetic_order": "none"}, "notes_on_the_results": {"notes": ["Relaxed YTe₃: space group Cmcm, 8 atoms in the primitive cell, 29.13 Å³ per atom, 6.72 g/cm³", "Neighbours: Y has 9 Te at 3.16 to 3.27 Å. Te1 has 5 Y (1 at 3.16 and 4 at 3.17 Å). Te2 has 4 Te at 3.03 Å and 2 Y at 3.25 Å. Te3 has 4 Te at 3.03 Å and 2 Y at 3.27 Å.", "The strongest bonds, judged by their lengths, form layers, and the shortest contact between those is Te–Te at 4.27 Å.", "Formation energy: −0.963 eV per atom, from hcp Y (space group P6_3/mmc) and trigonal Te (space group P3_121).", "Magnetism: no moments. No lower state came from starting with parallel spins.", "Band gap (PBEsol): none, so it is a metal. The density of states at the Fermi level, averaged over about 0.1 eV, is 0.25 per eV per atom."]}, "run_times": {"this_calculation": ["PBEsol single point, 4 runs (8 atoms): from 6 s (42 k-points, spin-polarised) to 11 s (160 k-points, spin-polarised, light settings) on 4 vCPUs (AMD EPYC), summing to 32 s.", "PBEsol relaxation (8 atoms, 144 k-points, 7 steps): 16 s on 4 vCPUs (AMD EPYC).", "PBEsol relaxation (8 atoms, 480 k-points, 9 steps): 14 s on 16 vCPUs (AMD EPYC).", "PBEsol single point with band energies (8 atoms, 200 k-points, bands at 179 k-points): 18 s on 4 vCPUs (AMD EPYC).", "Together these used 8.1 vCPU-minutes."]}}